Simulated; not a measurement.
{"formula": "Co2FeGeO6", "space_group": "R3", "property": "effective masses", "method": {"name": "r²SCAN+U without spin–orbit coupling or phonons, as the bare bands' conductivity masses, averaged over each edge's carriers at 300 K", "program": "The DFT code and BoltzTraP2 26.3.1"}, "notes": ["A carrier's mass is the harmonic mean over directions.", "The distance to the next band is the least at one k-point, among the states within 0.1 eV of the edge.", "The moments are held in their order, which a real crystal may have lost at 300 K. Another order, even of nearly the same energy, can halve or double a heavy mass.", "Values are capped at 50 mₑ. A heavier mass is only rough, and the interpolation's noise can make it far too light.", "These masses can depend strongly on the U, and with the same U two codes differed by a quarter in one of our tests. Real carriers in such a crystal may hop as small polarons, which are left out.", "The remaining notes are on the crystal's structure and ground state.", "In our tests on oxides, the gap in r²SCAN with a U missed measured ones by 0.5 eV on average, and was about as often too wide as too narrow.", "r²SCAN+U can choose the wrong magnetic order, or give one to a crystal that really has none."], "caution": "Some of these results are doubtful; see the notes after them.", "structure": {"cell": {"a": 4.945, "c": 13.596}, "sites": [["Co", "3a", 0, 0, 0], ["Co", "3a", 0, 0, 0.4787], ["Fe", "3a", 0, 0, 0.2016], ["Ge", "3a", 0, 0, 0.6863], ["O", "9b", 0.0085, 0.6972, 0.5975], ["O", "9b", 0.0465, 0.3499, 0.7534]], "relaxed_in": "r²SCAN+U (U = 2.3 eV on Co and 2.5 eV on Fe)", "starting_structure": "a calculated one from the Alexandria database"}, "values": {"electron_mass_mₑ": 17, "electron_masses_by_direction_mₑ": {"in the ab plane": 11, "along c": "over 50"}, "electron_density_of_states_mass_mₑ": 18, "effective_density_of_conduction_states_at_300_K_per_cm3": 1.9e+21, "distance_to_the_next_conduction_band_of_its_spin_eV": 0.08, "hole_mass_mₑ": 6.9, "hole_masses_by_direction_mₑ": {"in the ab plane": 8.7, "along c": 4.8}, "hole_density_of_states_mass_mₑ": 12, "effective_density_of_valence_states_at_300_K_per_cm3": 1e+21, "distance_to_the_next_valence_band_of_its_spin_eV": 0.0}, "ground_state": {"method": "r²SCAN+U", "program": "dft", "energy_above_hull_meV_per_atom": 41, "magnetic_order": "antiferromagnetic"}, "notes_on_the_results": {"notes": ["Electrons: 11.4 mₑ in the ab plane and 410 along c, with a harmonic mean of 16.9. Their density-of-states mass, with all bands and valleys, is 18.0 mₑ. At the edge's own wavevector, the next band of its spin lies 0.31 eV higher. Among the states within 0.1 eV of the edge, that vertical distance falls to about 0.08 eV.", "The magnetic cell is twice as large as the crystal's primitive cell. That folds the bands, so the next band can be the same one, brought from another wavevector."], "on_the_method": {"known_error": "We have no test on magnets or on bands as narrow as its electrons' and holes', whose masses depend strongly on the functional and the U, and whose real carriers often hop as small polarons."}}, "run_times": {"this_property": ["r²SCAN+U single point with band energies, 6 runs (20 atoms, 256 k-points, spin-polarised): from 17 s (bands at 2 k-points) to 2.1 min (bands at 320 k-points) on 16 vCPUs (AMD EPYC), summing to 6.1 min.", "BoltzTraP2, band interpolation and Boltzmann transport (20 atoms, 14 bands, 349 irreducible k-points): 10 s on 4 vCPUs (Intel Xeon).", "Together these used 99 vCPU-minutes."]}}